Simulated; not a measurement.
{"formula": "Na2Hg2IrO6", "space_group": "C2/m", "property": "relaxed structure and formation energy", "method": {"name": "r²SCAN", "program": "our DFT code", "known_error": "On oxides and halides in our tests, it missed measured formation enthalpies by 0.07 eV per atom and volumes by 1% on average. Its competing phases and elements may have used any of our builds. Put on one zero, their energies agreed within 0.13 meV per atom in nine of ten, but about one magnetic run in fifty ended in another state."}, "notes": ["A learned potential took the relaxation's first steps, and DFT finished it. No distortion of lower symmetry was looked for, except any that an order of spins or orbitals brings, so the crystal may be unstable against one.", "The values with spin–orbit coupling rest on a further run, with no atom moved and the spins started along c. All the others leave it out. In our tests on six compounds, our DFT code and VASP differed by 0.01 eV per atom on average in the coupling's effect on the formation energy.", "The hull is built from a list of measured and predicted phases of these elements, in the same method. Most of those were relaxed by a learned potential and then loosely by DFT, which in a few left the potential's cell as it was.", "In our tests the cohesive energies of 22 transition metals missed by 0.4 eV per atom on average, and a compound carries its elements' errors in proportion.", "A label such as O1 counts that element's sites, in the structure's order.", "The formation energy is relative to bcc Na, solid Hg, fcc Ir and O₂ molecules.", "Our list of phases has no other structure of this formula, so none was compared.", "Its gap is called direct or indirect in the zone of the magnetic cell, which is twice as large as the crystal's primitive cell and folds its bands.", "With spin–orbit coupling a gap in r²SCAN is usually too narrow, so it needn't be nearer the real one than the gap without.", "The magnetic orders were compared without spin–orbit coupling, which is strong on Ir, and can change which is lowest.", "r²SCAN can choose the wrong magnetic order, or give one to a crystal that really has none."], "caution": "Some of these results are doubtful; see the notes after them.", "values": {"formation_energy_eV_per_atom": -0.933, "energy_above_hull_meV_per_atom": 26, "cohesive_energy_eV_per_atom": 3.41, "band_gap_eV": 0.84, "gap_is_direct": true, "least_direct_gap_eV": 0.84, "density_g_per_cm3": 7.26, "volume_Å3_per_atom": 15.28, "magnetic_order": "antiferromagnetic", "kind_of_order_is_decided_in_this_method": true, "net_moment_μB_per_formula_unit": 0.0, "formation_energy_with_spin_orbit_eV_per_atom": -0.943, "band_gap_with_spin_orbit_eV": 0.69, "dimensions_of_bonding": 3, "is_polar": false, "nearest_neighbours_Å": {"Ir–O": 1.86, "Hg–O": 2.02, "Na–O": 2.35}, "neighbours": {"Na": "6 O (2 at 2.35, 2 at 2.38 and 2 at 2.39 Å)", "Hg": "4 O (2 at 2.02 and 2 at 2.80 Å, the nearest two 174° apart) [HgO₄, with angles of 67, 110, 114 and 174°]", "Ir": "6 O (2 at 1.86 and 4 at 1.98 Å) [IrO₆ octahedron]", "O1": "1 Ir at 1.86 Å, 2 Na at 2.35 Å and 2 Hg at 2.80 Å", "O2": "1 Ir at 1.98 Å, 1 Hg at 2.02 Å (Ir–O–Hg 111°) and 2 Na at 2.38 and 2.39 Å"}, "shortest_distances_of_other_pairs_Å": {"Hg–Hg": 3.06, "Na–Na": 3.19, "Na–Ir": 3.3, "Hg–Ir": 3.31, "Na–Hg": 3.46}, "lowest_mixture_of_other_formulas": [{"formula": "Na2IrO4", "space_group": "P-62m", "share_of_atoms": 0.636, "formation_energy_eV_per_atom": -1.275, "structure_is_from": "OQMD"}, {"formula": "HgO", "space_group": "Pnma", "share_of_atoms": 0.364, "formation_energy_eV_per_atom": -0.403, "structure_is_from": "the Materials Project"}], "energy_above_that_mixture_meV_per_atom": 26}, "structure": {"cell": {"a": 5.775, "b": 9.942, "c": 5.861, "beta": 92.13}, "sites": [["Na", "4g", 0, 0.3393, 0], ["Hg", "4h", 0, 0.1539, 0.5], ["Ir", "2a", 0, 0, 0], ["O", "4i", 0.2578, 0, 0.8179], ["O", "8j", 0.1435, 0.1439, 0.1918]], "relaxed_in": "r²SCAN", "before_relaxation": {"source": "a calculated one from the Alexandria database", "space_group": "C2/m", "cell": {"a": 5.904, "b": 10.207, "c": 5.981, "beta": 91.73}, "sites": [["Na", "4g", 0, 0.3387, 0], ["Hg", "4h", 0, 0.1508, 0.5], ["Ir", "2a", 0, 0, 0], ["O", "4i", 0.2582, 0, 0.8209], ["O", "8j", 0.1409, 0.1423, 0.1895]]}}, "notes_on_the_results": {"notes": ["Through its 6 O, Na shares edges with 3 Na and 3 Ir, and corners with 8 Hg. Through its 4 O, Hg shares edges with 1 Hg and 2 Ir, and corners with 8 Na. Through its 6 O, Ir shares edges with 6 Na and 4 Hg.", "Without a U, the gap in r²SCAN of a compound with moments on an open d shell can be several times too narrow."]}, "run_times": {"relaxation_and_ground_state": ["The learned potential PET-MAD, first guess at the structure, which DFT may not use (11 atoms): 12 s on 4 vCPUs (AMD EPYC).", "Our DFT code, r²SCAN single point, 7 runs (11 atoms): from 12 s (72 k-points, light settings) to 26 s (108 k-points, spin-polarised, light settings) on 4 vCPUs (Intel Xeon), summing to 2.5 min.", "Our DFT code, r²SCAN single point, 9 runs (spin-polarised): from 8 s (11 atoms, 256 k-points) to 19 s (22 atoms, 54 k-points, light settings) on 16 vCPUs, summing to 1.9 min.", "Our DFT code, r²SCAN relaxation, 3 runs (spin-polarised): from 33 s (22 atoms, 60 k-points, 5 steps) to 80 s (11 atoms, 240 k-points, 13 steps) on 16 vCPUs (Intel Xeon), summing to 2.6 min.", "Our DFT code, r²SCAN single point with band energies, 3 runs (22 atoms, spin-polarised): from 29 s (45 k-points, bands at 12 k-points) to 88 s (120 k-points, bands at 227 k-points) on 16 vCPUs (Intel Xeon), summing to 2.6 min.", "Our DFT code, r²SCAN+SOC single point with band energies, 2 runs (22 atoms, 45 k-points): 71 s (bands at 12 k-points) and 80 s (with a search for the band edges over many further k-points) on 16 vCPUs (Intel Xeon).", "Together these used 2.7 vCPU-hours."]}}